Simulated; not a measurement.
{"formula": "Ta2V3Co", "space_group": "R-3m", "property": "electric field gradients and quadrupole couplings", "method": {"name": "r²SCAN", "program": "dft", "known_error": "In our tests on 74 crystals, none a known magnet or with a U, 83 quadrupole couplings lay typically 10% from the measured ones, but small ones can be far off, and in four salts with nearly degenerate d orbitals Fe's Mössbauer splittings were mostly 1.6 to 3 times too large."}, "notes": ["The gradients are for atoms at rest. Vzz is the tensor's principal value of largest size. A coupling is the size of eQVzz/h, for the isotope's tabulated quadrupole moment Q (Stone, IAEA, INDC(NDS)-0833, 2021).", "Spin–orbit coupling is left out, which can move the gradients at and beside Ta. In our tests it moved some heavy elements' by next to nothing, and Bi's in Bi₂Se₃ by over half.", "The gradients are those of the magnetic state, whose order, uneven filling of the orbitals or slight distortion can give a site a gradient or an asymmetry that the structure's symmetry forbids. Where it makes a site's atoms differ, the largest is given. An NQR line leaves out the hyperfine field of that order, which would split it.", "The remaining notes are on the crystal's structure and ground state.", "r²SCAN puts the magnetic metals Cr, Fe and Co too low in energy beside many of their compounds, so one that has been made can seem unstable, most of all where that element is among its competing phases.", "r²SCAN can give a metal moments that are too large, or that the real one lacks, and can choose the wrong order."], "caution": "Some of these results are doubtful; see the notes after them.", "values": {"sites": {"Ta": {"Vzz_1e21_V_per_m2": -6.37, "asymmetry": 0.0, "isotope": "181Ta", "quadrupole_coupling_size_MHz": 488, "highest_NQR_line_MHz": 105}, "V": {"Vzz_1e21_V_per_m2": -1.61, "asymmetry": 0.61, "Vzz_axis": "at 41° to its shortest bond (to Co)", "isotope": "51V", "quadrupole_coupling_size_MHz": 2.03, "highest_NQR_line_MHz": 0.418}, "Co": {"Vzz_1e21_V_per_m2": -2.2, "asymmetry": 0.0, "isotope": "59Co", "quadrupole_coupling_size_MHz": 22.4, "highest_NQR_line_MHz": 4.79}}}, "structure": {"cell": {"a": 4.956, "c": 12.165}, "sites": [["Ta", "6c", 0, 0, 0.3728], ["V", "9d", 0.5, 0, 0.5], ["Co", "3a", 0, 0, 0]], "relaxed_in": "r²SCAN", "starting_structure": "a calculated one from the Alexandria database"}, "ground_state": {"method": "r²SCAN", "program": "dft", "energy_above_hull_meV_per_atom": 20, "magnetic_order": "ferromagnetic"}, "notes_on_the_results": {"notes": ["By Löwdin's projections, V's d orbitals hold 4.02 electrons, and dxy + dx²−y² − (dxz + dyz)/2 − dz² is +0.16, with z along the axis of Vzz. These counts move charge from anions to cations, so they compare only between sites with like neighbours, and to about 0.03 electron. A positive imbalance makes Vzz more positive, but uneven p orbitals, which aren't counted, often outweigh it.", "At Ta and Co, a coarser mesh of k-points may change the gradient by up to a quarter, or by 0.04 × 10²¹ V/m² where it is small.", "The remaining notes are on the crystal's structure and ground state.", "Another structure of this formula, one from our own calculations in space group P6_3/mmc, lies 9 meV per atom below the crystal."]}, "run_times": {"this_property": ["r²SCAN single point with electric field gradients, 2 runs (6 atoms, spin-polarised): 40 s (13×13×13 k-mesh) and 50 s (17×17×17 k-mesh) on 16 vCPUs.", "r²SCAN single point (6 atoms, 1,024 k-points, spin-polarised): 45 s on 4 vCPUs (AMD EPYC).", "Together these used 27 vCPU-minutes."]}}